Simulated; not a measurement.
{"formula": "Cr3(PO4)2", "space_group": "P2_1/c", "property": "relaxed structure and formation energy", "method": {"name": "r²SCAN+U (U = 1 eV on Cr)", "program": "dft", "known_error": "On oxides and halides with a U in our tests, it missed measured formation enthalpies by 0.03 eV per atom and volumes by 1% on average. Its competing phases and elements may have used any of our builds. Put on one zero, their energies agreed within 0.13 meV per atom in nine of ten, but about one magnetic run in fifty ended in another state."}, "notes": ["The hull is built from a list of measured and predicted phases of these elements, in the same method. Most of those were relaxed by a learned potential and then loosely by DFT, which in a few left the potential's cell as it was.", "The energies of the metals with a U, and of O₂, F₂ and Cl₂, each have a shift that is fitted to measured formation enthalpies.", "A label such as Cr1 counts that element's sites, in the structure's order.", "The formation energy is relative to Cr's fitted energy, black P (measured enthalpies usually start from red P or else from white P, which lies higher) and O₂'s fitted energy.", "Its gap is called direct or indirect in the zone of the magnetic cell, which is twice as large as the crystal's primitive cell and folds its bands.", "In our tests on oxides, the gap in r²SCAN with a U missed measured ones by 0.5 eV on average, and was about as often too wide as too narrow.", "r²SCAN+U can choose the wrong magnetic order, or give one to a crystal that really has none."], "caution": "Some of these results are doubtful; see the notes after them.", "values": {"formation_energy_eV_per_atom": -2.285, "energy_above_hull_meV_per_atom": 41, "band_gap_eV": 2.1, "gap_is_direct": false, "least_direct_gap_eV": 2.16, "density_g_per_cm3": 3.75, "volume_Å3_per_atom": 11.79, "magnetic_order": "antiferromagnetic", "kind_of_order_is_decided_in_this_method": true, "net_moment_μB_per_formula_unit": 0.0, "dimensions_of_bonding": 3, "is_polar": false, "nearest_neighbours_Å": {"P–O": 1.51, "Cr–O": 2.05}, "neighbours": {"Cr1": "6 O (2 at 2.05, 2 at 2.09 and 2 at 2.65 Å) [2 more O at 3.15 Å]", "Cr2": "6 O (5 at 2.05 to 2.31 and 1 at 2.76 Å)", "P": "4 O (1 at 1.51 and 3 at 1.56 Å)", "O1, O3 and O4": "1 P at 1.56 Å and 2 Cr at 2.05 to 2.09 Å", "O2": "1 P at 1.51 Å and 3 Cr (1 at 2.31, 1 at 2.65 and 1 at 2.76 Å)"}, "shortest_distances_of_other_pairs_Å": {"Cr–P": 2.93, "Cr–Cr": 3.08}, "lowest_mixture_of_other_formulas": [{"formula": "CrPO4", "space_group": "Imma", "share_of_atoms": 0.646, "formation_energy_eV_per_atom": -2.47, "structure_is_from": "the Materials Project"}, {"formula": "Cr2O3", "space_group": "R-3c", "share_of_atoms": 0.308, "formation_energy_eV_per_atom": -2.375, "structure_is_from": "the Materials Project"}, {"formula": "P", "share_of_atoms": 0.046}], "energy_above_that_mixture_meV_per_atom": 41}, "structure": {"cell": {"a": 4.97, "b": 9.514, "c": 8.099, "beta": 126.84}, "sites": [["Cr", "2a", 0, 0, 0], ["Cr", "4e", 0.2042, 0.1217, 0.6505], ["P", "4e", 0.3421, 0.6814, 0.3496], ["O", "4e", 0.0971, 0.5842, 0.1629], ["O", "4e", 0.2171, 0.6696, 0.817], ["O", "4e", 0.3124, 0.1768, 0.1141], ["O", "4e", 0.3835, 0.6154, 0.5397]], "relaxed_in": "r²SCAN+U (U = 1 eV on Cr)", "before_relaxation": {"source": "a calculated one from the Materials Project", "space_group": "P2_1/c", "cell": {"a": 4.726, "b": 10.622, "c": 7.912, "beta": 125.1}, "sites": [["Cr", "2a", 0, 0, 0], ["Cr", "4e", 0.181, 0.1351, 0.5751], ["P", "4e", 0.3703, 0.6786, 0.4223], ["O", "4e", 0.0758, 0.604, 0.233], ["O", "4e", 0.285, 0.6806, 0.9219], ["O", "4e", 0.2879, 0.1668, 0.062], ["O", "4e", 0.429, 0.6111, 0.6169]]}}, "notes_on_the_results": {"notes": ["DFT reaches this structure both by itself and after a learned potential has taken the relaxation's first steps. No distortion of lower symmetry was looked for, except any that an order of spins or orbitals brings, so the crystal may be unstable against one.", "The crystal's relaxation moved far from the starting structure.", "Through its 6 O, Cr1 shares edges with 2 Cr, and corners with 4 Cr (Cr–O–Cr 97 to 129°) and 6 P. Through its 6 O, Cr2 shares edges with 2 Cr and 1 P, and corners with 4 Cr (Cr–O–Cr 97 to 157°) and 4 P. Through its 4 O, P shares an edge with 1 Cr, and corners with 7 Cr.", "Another structure of this formula, one from OQMD in space group P-1, is level with the crystal, and has nearly the same volume.", "Occupations of the d shells' natural orbitals, out of 1 for each spin, with U = 1 eV on Cr: Cr1, majority 0.99 × 3, 0.96, 0.21 and minority 0.15, 0.06, 0.05, 0.03 × 2; Cr2, majority 0.99 × 3, 0.96, 0.21 and minority 0.15, 0.08, 0.05, 0.03 × 2.", "The electrons with a U may settle in several states, and this is the lowest that a search found in this cell."]}, "run_times": {"relaxation_and_ground_state": ["The learned potential PET-OMat, first guess at the structure, which DFT may not use (26 atoms): 11 s on 4 vCPUs (AMD EPYC).", "r²SCAN+U single point, 34 runs (spin-polarised): from 7 s (26 atoms, 36 k-points, light settings) to 59 s (52 atoms, 60 k-points) on 16 vCPUs (AMD EPYC), summing to 8.5 min.", "r²SCAN+U single point (26 atoms, 32 k-points, spin-polarised, light settings): 26 s on 4 vCPUs (AMD EPYC).", "r²SCAN+U search for the lowest filling of the orbitals, 3 runs (spin-polarised, light settings): from 30 s (52 atoms, 6 k-points) to 81 s (26 atoms, 8 k-points) on 4 vCPUs (AMD EPYC), summing to 2.8 min.", "r²SCAN+U relaxation, 4 runs (spin-polarised): from 13 s (26 atoms, 36 k-points, 2 steps) to 34 s (52 atoms, 16 k-points, 7 steps) on 16 vCPUs (AMD EPYC), summing to 90 s.", "r²SCAN+U single point with band energies, 3 runs (52 atoms, 60 k-points, spin-polarised): from 72 s (bands at 9 k-points) to 2.5 min (bands at 70 k-points) on 16 vCPUs (AMD EPYC), summing to 5.1 min.", "Together these used 4.3 vCPU-hours."]}}